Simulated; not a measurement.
{"formula": "Cu2HgSnTe3Se", "space_group": "Cm", "property": "Seebeck coefficient against doping and temperature", "of": {"carriers": "holes"}, "method": {"name": "Boltzmann equation at a constant relaxation time, on r²SCAN's bands with spin–orbit coupling and without rVV10", "program": "The DFT code and BoltzTraP2 26.3.1", "known_error": "In our tests on six undoped semimetals at 300 K, it had the wrong sign in four, and missed the measured coefficients by 9 to 177 μV/K. In later tests with the DFT code on ScAs and WSi₂, whose bands overlap by over 1 eV, it had the right signs, and missed their small coefficients by up to 7 μV/K. Our only test on a doped crystal whose bands overlap by over 0.1 eV in r²SCAN was Cu₃SbSe₄, which is really a semiconductor, and there it missed measured coefficients by up to 340 μV/K."}, "notes": ["BoltzTraP2 interpolated the bands from 697 k-points that symmetry leaves distinct, and misses further points near the edges by about 2 meV.", "Each mass is that of one parabolic band with as many holes and the same conductivity or Seebeck coefficient. Those are of the holes alone, and count the undoped crystal's own among them.", "The values without an axis are for grains of all orientations side by side. In so low a symmetry the axes are the conductivity's principal ones, which are found anew at each doping and temperature.", "While one sign of carrier conducts, the coefficient depends on how the relaxation time changes with energy, and not on its length. The second set of values has scattering in proportion to the density of states, which in doped crystals missed measurements by more, nearly always falling short, and sometimes had the wrong sign. Among undoped semimetals it had the measured sign in CoSi, NbP, NbAs, TaAs and ScAs, but on r²SCAN's bands not in Fe₂VAl.", "Doping only moves the Fermi level in the static crystal's bands, which is crude at 10²¹ per cm³. Phonon drag and polarons are left out, and whether the crystal can be so doped or so heated isn't calculated.", "The remaining notes are on the crystal's structure and ground state.", "r²SCAN+rVV10 puts Cu's and Ag's filled d levels too high, so such a compound's gap is typically 0.6 to 1.1 eV too narrow, and can close."], "caution": "Some of these results are doubtful; see the notes after them.", "values": {"net_doping_per_cm3": [1e+18, 1e+19, 1e+20, 1e+21], "seebeck_coefficient_microvolt_per_K": {"300 K": [8, 12, 38, 40], "600 K": [-8, -1, 51, 77], "900 K": [-20, -14, 41, 105]}, "seebeck_coefficient_with_scattering_by_density_of_states_microvolt_per_K": {"300 K": [-68, -66, -20, 7], "600 K": [-68, -70, -64, 11], "900 K": [-62, -63, -69, 0]}, "seebeck_coefficient_by_axis_microvolt_per_K": {"best conducting": {"300 K": [8, 14, 41, 38], "600 K": [-8, 0, 56, 73], "900 K": [-21, -14, 45, 100]}, "second": {"300 K": [2, 7, 39, 41], "600 K": [-15, -9, 54, 78], "900 K": [-29, -23, 46, 105]}, "third": {"300 K": [12, 16, 31, 42], "600 K": [0, 7, 41, 82], "900 K": [-9, -4, 31, 111]}}, "conductivity_over_relaxation_time_1e18_per_ohm_m_s": {"300 K": [6.6, 6.7, 8.4, 37], "600 K": [8.5, 8.4, 9.4, 36], "900 K": [11, 11, 12, 35]}, "conductivity_over_relaxation_time_by_axis_1e18_per_ohm_m_s": {"best conducting": {"300 K": [7.5, 7.6, 9.7, 43], "600 K": [9.6, 9.6, 11, 42], "900 K": [13, 13, 13, 40]}, "second": {"300 K": [6.4, 6.4, 7.8, 36], "600 K": [8.0, 8.0, 8.9, 35], "900 K": [11, 11, 11, 34]}, "third": {"300 K": [6.1, 6.2, 7.6, 31], "600 K": [7.8, 7.8, 8.5, 31], "900 K": [11, 11, 11, 31]}}, "undoped_seebeck_coefficient_microvolt_per_K": {"300 K": 7, "600 K": -9, "900 K": -20}, "undoped_seebeck_coefficient_with_scattering_by_density_of_states_microvolt_per_K": {"300 K": -68, "600 K": -68, "900 K": -62}, "undoped_seebeck_coefficient_by_axis_microvolt_per_K": {"best conducting": {"300 K": 8, "600 K": -9, "900 K": -21}, "second": {"300 K": 2, "600 K": -16, "900 K": -29}, "third": {"300 K": 12, "600 K": -1, "900 K": -10}}, "undoped_conductivity_over_relaxation_time_1e18_per_ohm_m_s": {"300 K": 6.6, "600 K": 8.5, "900 K": 11}, "undoped_conductivity_over_relaxation_time_by_axis_1e18_per_ohm_m_s": {"best conducting": {"300 K": 7.5, "600 K": 9.6, "900 K": 13}, "second": {"300 K": 6.4, "600 K": 8.0, "900 K": 11}, "third": {"300 K": 6.0, "600 K": 7.8, "900 K": 11}}, "undoped_carriers_of_each_sign_per_cm3": {"300 K": 3.7e+19, "600 K": 5.2e+19, "900 K": 7.8e+19}, "fermi_level_below_the_valence_band_top_eV": {"300 K": [0.06, 0.07, 0.13, 0.38], "600 K": [0.04, 0.05, 0.11, 0.36], "900 K": [0.02, 0.02, 0.08, 0.34]}, "conductivity_mass_in_electron_masses": {"300 K": [0.57, 0.58, 0.62, 0.77], "600 K": [0.62, 0.63, 0.65, 0.78], "900 K": [0.68, 0.68, 0.7, 0.82]}, "seebeck_mass_in_electron_masses": {"300 K": [0.69, 0.7, 0.78, 1.4], "600 K": [0.81, 0.81, 0.87, 1.4], "900 K": [0.97, 0.97, 1.0, 1.4]}, "highest_power_factor_over_relaxation_time_1e10_W_per_m_K2_s": {"300 K": 6.0, "600 K": 22, "900 K": 39}, "doping_at_that_power_factor_per_cm3": {"300 K": 1e+21, "600 K": 1e+21, "900 K": 1e+21}, "seebeck_coefficient_at_that_power_factor_microvolt_per_K": {"300 K": 40, "600 K": 77, "900 K": 105}, "overlap_of_these_bands_eV": 0.3}, "structure": {"cell": {"a": 8.655, "b": 8.669, "c": 7.407, "beta": 125.39}, "sites": [["Cu", "4b", 0, 0.2369, 0], ["Hg", "2a", 0.4895, 0, 0.4827], ["Sn", "2a", 0.0054, 0, 0.4811], ["Te", "2a", 0.6091, 0, 0.2001], ["Te", "4b", 0.1389, 0.2472, 0.775], ["Se", "2a", 0.1045, 0, 0.2092]], "relaxed_in": "r²SCAN+rVV10", "starting_structure": "a calculated one from the Open Quantum Materials Database"}, "ground_state": {"method": "r²SCAN+rVV10", "program": "dft", "energy_above_hull_meV_per_atom": 16, "magnetic_order": "none"}, "notes_on_the_results": {"notes": ["The undoped crystal's own electrons and holes change the coefficient by 10 μV/K or more up to 10²⁰ per cm³ at 300 K, up to 10²⁰ at 600 K and up to 10²⁰ at 900 K, and the second set's often at heavier doping and lower temperature too. Those values, of which some even have their sign reversed, hang on the overlap, and on giving electrons and holes the same relaxation time. r²SCAN can close a real gap. HSE06 gives these bands a gap of 0.15 eV.", "The bands have an overlap of 0.30 eV, against an overlap of 0.19 eV without spin–orbit coupling. A narrow gap or an overlap can change much with the method, and these results with it.", "Within 0.3 eV of their top, the valence bands have maxima at a point near k = (0.01, 0.04, −0.03) (one valley, with one spin) and at Γ (one valley, 0.27 eV lower). Here k is in the reciprocal axes of the conventional cell. Valleys with a barrier of under 15 meV between them count as one. Where the coupling parts the spins, a valley that is named for a point may lie beside it.", "If the real crystal has a gap, even HSE06 may leave it too narrow or closed, since the structure was relaxed without one, which can move the bonds that set it.", "The undoped values hang on the overlap, and the coefficient above all on the assumption that electrons and holes have the same relaxation time. At 300 K the two sets disagree even in its sign, so the bands alone don't settle it.", "The highest power factor is sought among the dopings of 10¹⁷ to 10²¹ per cm³ that give the coefficient the carriers' own sign, and leave the Fermi level within 0.5 eV of the overlap. At 300, 600 and 900 K it is still rising at one of those limits. At 300 and 600 K its coefficient is under 100 μV/K in size, so the carriers' own conduction of heat would leave a poor thermoelectric."]}, "run_times": {"this_property": ["r²SCAN single point (8 atoms, 45 k-points): 14 s on 4 vCPUs (AMD EPYC).", "r²SCAN single point (8 atoms, 384 k-points): 22 s on 16 vCPUs (AMD EPYC).", "r²SCAN single point with band energies (8 atoms, 200 k-points, bands at 303 k-points): 37 s on 16 vCPUs (AMD EPYC).", "r²SCAN single point with band energies, 2 runs (8 atoms, 200 k-points): 31 s (bands at 9 k-points) and 33 s (bands at 14 k-points) on 4 vCPUs (AMD EPYC).", "r²SCAN+SOC single point with band energies, 4 runs (8 atoms, 245 k-points): from 80 s (bands at 55 k-points) to 2.6 min (bands at 257 k-points) on 16 vCPUs (AMD EPYC), summing to 8.0 min.", "BoltzTraP2, band interpolation and Boltzmann transport (8 atoms, 12 bands, 697 irreducible k-points): 44 s on 4 vCPUs (AMD EPYC).", "BoltzTraP2, band interpolation and search for valleys (8 atoms, 12 bands, 697 irreducible k-points): 35 s on 4 vCPUs (AMD EPYC).", "Together these used 2.6 vCPU-hours."]}}